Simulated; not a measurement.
{"formula": "KTiBr4", "space_group": "P-1", "property": "band gap", "method": {"name": "HSE06, without phonons or spin–orbit coupling", "program": "dft", "known_error": "In our tests on 44 magnetic insulators of 3d metals, HSE06 missed the measured gap, mostly an edge of absorption, by 0.7 eV on average, and was usually too wide."}, "notes": ["Whether the gap is direct is judged in the zone of the magnetic cell, which is twice as large as the crystal's primitive cell and folds its bands.", "Excitations within a partly filled d shell can absorb light far below this gap.", "The remaining notes are on the crystal's structure and ground state.", "r²SCAN+U+rVV10 can choose the wrong magnetic order, or give one to a crystal that really has none.", "A U can give moments to a compound with one d electron that really has none, as it does the metal SrVO₃, and VO₂, whose ions really pair.", "With a U, an order of the d orbitals can distort a crystal far more than it really does."], "values": {"band_gap_eV": 2.86, "gap_type": "indirect", "least_direct_gap_eV": 2.94, "sizes_of_the_largest_moments_within_atomic_spheres_μB": {"Ti": 0.87}}, "structure": {"cell": {"a": 6.812, "b": 7.746, "c": 7.892, "alpha": 104.75, "beta": 106.65, "gamma": 97.83}, "sites": [["K", "2i", 0.0887, 0.3535, 0.2401], ["Ti", "2i", 0.4966, 0.9948, 0.25], ["Br", "2i", 0.248, 0.0582, 0.95], ["Br", "2i", 0.2495, 0.0547, 0.4535], ["Br", "2i", 0.3207, 0.6629, 0.1147], ["Br", "2i", 0.3372, 0.6653, 0.6323]], "relaxed_in": "r²SCAN+U+rVV10 (U = 1.4 eV on Ti)", "starting_structure": "a calculated one from the Alexandria database"}, "ground_state": {"method": "r²SCAN+U+rVV10", "program": "dft", "energy_above_hull_meV_per_atom": 10, "band_gap_eV": 2.01, "magnetic_order": "antiferromagnetic", "kind_of_order_is_decided_in_this_method": false}, "notes_on_the_results": {"notes": ["The remaining notes are on the crystal's structure and ground state.", "The crystal's relaxation began in space group C2/c with 12 atoms in the primitive cell, and didn't keep that symmetry."]}, "run_times": {"this_property": ["HSE06 single point with band energies (24 atoms, 12 k-points, bands at 8 k-points, spin-polarised): 49 s on 32 vCPUs (Intel Xeon)."]}}